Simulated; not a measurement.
{"formula": "Cu2HgO", "space_group": "I4_1/amd", "property": "Bader charges", "method": {"name": "r²SCAN, with Bader's analysis of the density", "program": "our DFT code", "known_error": "In our tests on over 100 crystals, our DFT code's and VASP's mean charges of an element differed by 0.01 e in the median, and by about 0.3 e at most, in perchlorates, where our DFT code's match a calculation with all the electrons."}, "notes": ["A Bader charge is not an oxidation state: in a salt it's usually smaller, and in an alloy it also counts how the atoms share the space.", "Our own script averages the atoms' charges, and gives any maximum of the density on a bond between two like atoms of a non-metal or metalloid to those atoms.", "The values leave out spin–orbit coupling.", "The remaining notes are on the crystal's structure and ground state.", "r²SCAN binds monovalent Cu in oxides too weakly against divalent Cu and the metal, by about 0.1 eV for each Cu atom in our test against measurement. So it makes Cu₂O unstable against CuO and Cu, though the real one is stable.", "r²SCAN puts Cu's and Ag's filled d levels too high, so such a compound's gap is typically 0.6 to 1.1 eV too narrow, and can close."], "values": {"mean_charges_e": {"Cu": 0.63, "Hg": -0.11, "O": -1.14}, "mean_basin_volumes_Å3": {"Cu": 14.3, "Hg": 30.4, "O": 10.9}}, "structure": {"origin_choice": 2, "cell": {"a": 5.207, "c": 10.319}, "sites": [["Cu", "8c", 0, 0, 0], ["Hg", "4b", 0, 0.25, 0.375], ["O", "4a", 0, 0.75, 0.125]], "relaxed_in": "r²SCAN", "starting_structure": "a calculated one from the Alexandria database"}, "ground_state": {"method": "r²SCAN", "program": "our DFT code", "energy_above_hull_meV_per_atom": 45, "magnetic_order": "none"}, "run_times": {"this_property": ["Our DFT code, r²SCAN single point with Bader charges (8 atoms, 245 k-points): 13 s on 4 vCPUs (Intel Xeon)."]}}